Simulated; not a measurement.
{"formula": "AgZn2BO4", "space_group": "I-42m", "property": "spin–orbit splittings at the band edges", "method": {"name": "r²SCAN with spin–orbit coupling", "program": "dft", "known_error": "In our tests on 11 semiconductors with no atom heavier than tellurium, r²SCAN's split-off energies were typically 5% under the measured ones (in Carrier and Wei, arXiv:cond-mat/0403409), while its gaps are usually too narrow, and its spin splittings have had only one test against measurement (Sakano et al., arXiv:1205.3005)."}, "notes": ["The bands, and so the gap, were made self-consistent with spin–orbit coupling, with no atom moved.", "Coordinates of k are in the reciprocal axes of the conventional cell.", "The remaining notes are on the crystal's structure and ground state.", "r²SCAN puts Cu's and Ag's filled d levels too high, so such a compound's gap is typically 0.8 to 1.5 eV too narrow, and can close."], "structure": {"cell": {"a": 4.756, "c": 7.341}, "sites": [["Ag", "2a", 0, 0, 0], ["Zn", "4d", 0, 0.5, 0.25], ["B", "2b", 0, 0, 0.5], ["O", "8i", 0.1784, 0.1784, 0.3807]], "relaxed_in": "r²SCAN", "starting_structure": "a calculated one from the Alexandria database"}, "values": {"r²SCAN_gap_without_the_coupling_eV": 0.95, "r²SCAN_gap_with_the_coupling_eV": 0.92, "valence_top_at": "near k = (0.6, 0, 0.01)", "conduction_bottom_at": "Γ", "valence_spin_splitting_meV": 37, "conduction_spin_splitting_meV": 0, "conduction_spin_splitting_coefficient_α_eV_Å": "under 0.05"}, "ground_state": {"method": "r²SCAN", "program": "dft", "energy_above_hull_meV_per_atom": 45, "magnetic_order": "none"}, "notes_on_the_results": {"notes": ["Without the coupling, neither edge is a threefold level that lies clear of the other bands, so no split-off energy is given.", "Spins at the valence edge: the band's two branches lie 37 meV apart. The edge is a valley away from the k-points at which time reversal makes them meet, so it has no linear coefficient. Of such points the band comes nearest to the edge at the zone-boundary point k = (0.5, 0, 0.5), 90 meV lower, near which its branches part by 2αk, with α of 0.06 eV Å roughly across [2 0 1] and next to nothing along it.", "Spins at the conduction edge: the band's two branches lie within 1 meV of each other. Near Γ they have no splitting that is linear in k, or one with a coefficient under 0.05 eV Å."]}, "run_times": {"this_property": ["r²SCAN+SOC single point with band energies (8 atoms, 200 k-points, with a search for the band edges over many further k-points): 10 s on 16 vCPUs (AMD EPYC)."]}}